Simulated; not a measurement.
{"formula": "CsV(SO4)2", "space_group": "P-3", "property": "electronic permittivity and Born charges", "method": {"name": "HSE06 perturbation theory, with the ions held, on the structure from r²SCAN+U (U = 1 eV on V), in its magnetic order", "program": "dft", "known_error": "In our tests of HSE06 on 15 magnetic insulators, beside four in which it gave no value or didn't finish, the electronic permittivity was typically 6% from the measured one, and no crystal's mean error was much over 10%, except in two compounds of Eu, whose values were 20 and 51% too high."}, "notes": ["The indices and the reflectance, at normal incidence, hold well below the gap and above the vibrations, and the polarisability is by Clausius and Mossotti's relation. A single permittivity is a mean over directions, and the single index and the reflectance follow from the mean electronic permittivity. The principal indices are listed lowest first, and the birefringence is their spread.", "Tensors have x along a and y in the plane of a and b, and a Born tensor is that of the atom at its site's listed position, with a row for each direction of the field. An element's sites are numbered in the structure's order.", "The structure's stability wasn't tested in HSE06.", "The remaining notes are on the crystal's structure and ground state.", "In our tests on oxides, the gap in r²SCAN with a U missed measured ones by 0.5 eV on average, and was about as often too wide as too narrow.", "r²SCAN+U can choose the wrong magnetic order, or give one to a crystal that really has none."], "caution": "The crystal's structure or ground state is in some doubt; see the notes after the results.", "values": {"electronic_permittivity": 2.63, "refractive_index": 1.62, "principal_refractive_indices": [1.594, 1.635, 1.635], "birefringence": 0.041, "reflectance_below_the_gap": 0.056, "electronic_polarisability_Å3_per_formula_unit": 15.4, "electronic_permittivity_tensor": [[2.67, 0, 0], [0, 2.67, 0], [0, 0, 2.54]], "born_charges_e": [{"site": "Cs", "mean": 1.37, "tensor": [[1.3, 0.01, 0], [-0.01, 1.3, 0], [0, 0, 1.51]]}, {"site": "V", "mean": 3.85, "tensor": [[4.19, 0.58, 0], [-0.58, 4.19, 0], [0, 0, 3.17]]}, {"site": "S", "mean": 4.13, "tensor": [[4.29, -0.75, 0], [0.75, 4.29, 0], [0, 0, 3.79]]}, {"site": "O1", "mean": -1.5, "tensor": [[-1.12, 0.09, 0], [-0.09, -1.12, 0], [0, 0, -2.24]]}, {"site": "O2", "mean": -1.75, "tensor": [[-1.02, -0.09, 0.04], [-0.33, -2.92, 0.96], [0.07, 0.74, -1.3]]}]}, "structure": {"cell": {"a": 4.898, "c": 8.845}, "sites": [["Cs", "1a", 0, 0, 0], ["V", "1b", 0, 0, 0.5], ["S", "2d", "1/3", "2/3", 0.3102], ["O", "2d", "1/3", "2/3", 0.1459], ["O", "6g", 0.0713, 0.3614, 0.3666]], "relaxed_in": "r²SCAN+U (U = 1 eV on V)", "starting_structure": "a calculated one from the Materials Project"}, "ground_state": {"method": "r²SCAN+U", "program": "dft", "energy_above_hull_meV_per_atom": 0, "magnetic_order": "ferromagnetic", "kind_of_order_is_decided_in_this_method": false}, "notes_on_the_results": {"notes": ["The remaining notes are on the crystal's structure and ground state.", "The magnetic order is undecided, since the lowest states are too close to rank with confidence."]}, "run_times": {"this_property": ["HSE06 single point (12 atoms, 32 k-points, spin-polarised): 53 s on 16 vCPUs (AMD EPYC).", "HSE06 DFPT permittivity and Born charges with their ground state (12 atoms, 32 k-points, further k-points of its own for the field's response, spin-polarised): 87 s on 32 vCPUs (AMD EPYC).", "Together these used 61 vCPU-minutes."]}}